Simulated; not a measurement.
{"formula": "Mg14NiMnO16", "space_group": "Pmmm", "property": "lattice thermal conductivity", "of": {"temperature_K": 300}, "method": {"name": "the phonons' Boltzmann equation with three-phonon, four-phonon and isotope scattering but none by spins, and wave-like tunnelling between branches, on forces from r²SCAN+U", "program": "The DFT code, phono3py 4.13 and FourPhonon 1.3, with our own scripts for the force constants", "known_error": "In our test of r²SCAN near 300 K on 44 crystals that are bonded in three dimensions, it lay typically 13% above single crystals' measured values and 50% above polycrystals', and one in ten was off by a factor of 2. None of those was a metal or a magnet, or held hydrogen."}, "notes": ["The conductivity is a mean over directions, for the perfect lattice as it is at 0 K, whether or not that survives to this temperature.", "The force constants were fitted to the forces in 22 randomly displaced supercells, with Born charges found by perturbation theory with PBEsol+U, on the crystal as relaxed in that, with a U of 3.9 eV on Mn and 6.2 eV on Ni.", "The forces are those of the antiferromagnetic state that was calculated, at 0 K. Heat that the spins carry is left out, and so is their scattering of phonons. That scattering would lower the lattice's part, above all where the spins are disordered. In our test at 300 K, MnF₂, MnO and MnTe, and NiO and Fe₂O₃ with a U, came out at 0.7 to 1.4 times their measured conductivities, but Cr₂O₃ at 3.4 times.", "The strongest bonds set the cubic forces' share, which says little of a loosely held atom.", "The carriers' medians are weighted by the heat that each mode carries, and that of the free path needn't be the product of the other two. These medians follow whichever modes still carry the heat, so more scattering can raise them.", "Branches are counted from the lowest at each wavevector.", "The phonons' mesh has 225 wavevectors, and a listed mode's share of the heat is that of all its equivalent wavevectors together. The modes nearest Γ also stand for the longer waves that the mesh misses, so their shares, and those of the lowest frequencies, depend on the mesh.", "Tunnelling between branches is in the conductivity, and is left out of the shares of the heat and of the medians.", "This cell is nearly made up of copies of a smaller one, whose branches it folds together, so tunnelling's share isn't settled. In our test, on structures that a learned potential relaxed and with its forces, practically pure MgO, Si and AlN in cells of 16 to 64 atoms got 11 to 25% less conductivity than in their own cells, and up to 22% of it counted as tunnelling, against under 1%.", "The crystal is taken as perfectly ordered, and any mixing of its elements on one kind of site, as in a solid solution, would usually lower the conductivity, and greatly if their masses differ widely.", "An element's sites are numbered in the order in which the structure lists them.", "The heat capacity and the diffusivity too are the vibrations' alone.", "Wavevectors q are in the reciprocal axes of the conventional cell.", "The remaining notes are on the crystal's structure and ground state.", "In our tests on oxides, the gap in r²SCAN with a U missed measured ones by 0.5 eV on average, and was about as often too wide as too narrow.", "r²SCAN+U can choose the wrong magnetic order, or give one to a crystal that really has none."], "caution": "The crystal's structure or ground state is in some doubt; see the notes after the results.", "structure": {"cell": {"a": 4.22, "b": 8.442, "c": 8.441}, "sites": [["Mg", "1a", 0, 0, 0], ["Mg", "1e", 0, 0.5, 0], ["Mg", "2o", 0.5, 0.2495, 0], ["Mg", "2p", 0.5, 0.2467, 0.5], ["Mg", "2s", 0.5, 0, 0.2511], ["Mg", "2t", 0.5, 0.5, 0.2481], ["Mg", "4u", 0, 0.2483, 0.2497], ["Ni", "1c", 0, 0, 0.5], ["Mn", "1g", 0, 0.5, 0.5], ["O", "1b", 0.5, 0, 0], ["O", "1d", 0.5, 0, 0.5], ["O", "1f", 0.5, 0.5, 0], ["O", "1h", 0.5, 0.5, 0.5], ["O", "2m", 0, 0.2488, 0], ["O", "2n", 0, 0.2444, 0.5], ["O", "2q", 0, 0, 0.248], ["O", "2r", 0, 0.5, 0.2431], ["O", "4v", 0.5, 0.25, 0.2508]], "relaxed_in": "r²SCAN+U (U = 2.4 eV on Ni and 1.7 eV on Mn)", "starting_structure": "a calculated one from the Materials Project"}, "values": {"conductivity_W_per_m_K": 30, "conductivity_by_axis_W_per_m_K": {"a": 30, "b": 31, "c": 27}, "isotopically_pure_conductivity_W_per_m_K": 31, "conductivity_in_100_nm_grains_W_per_m_K": 13, "conductivity_by_axis_within_one_100_nm_grain_W_per_m_K": {"a": 14, "b": 13, "c": 11}, "frequency_below_which_heat_is_carried_in_100_nm_grains_cm-1": {"50%": 166, "90%": 381}, "percent_of_heat_by_the_lowest_three_branches_in_100_nm_grains": 44, "lattice_thermal_diffusivity_mm2_per_s": 8.9, "isochoric_heat_capacity_MJ_per_m3_K": 3.31, "heat_carriers": {"median_free_path_nm": 210, "median_speed_km_per_s": 5.9, "median_lifetime_ps": 37, "percent_of_heat_capacity_that_carries_half_the_heat": 0.26}, "frequency_below_which_heat_is_carried_cm-1": {"50%": 93, "90%": 307}, "percent_of_heat_by_frequency_cm-1": {"0 to 50": 21, "50 to 100": 32, "100 to 150": 22, "150 to 200": 8, "200 to 250": 4, "250 to 300": 3, "300 to 350": 5, "350 to 400": 2, "over 400": 3}, "percent_of_heat_by_branch": {"1": 21, "2": 44, "3": 10, "4": 4, "5": 2, "6": 1, "7 to 96": 19}, "modes_that_carry_the_most_heat": [{"branch": 2, "at": "q = (0, 1/5, 0)", "equivalent_wavevectors": 2, "frequency_cm-1": 48, "speed_km_per_s": 5.9, "lifetime_ps": 240, "percent_of_heat": 6.5}, {"branch": 2, "at": "q = (1/9, 0, 0)", "equivalent_wavevectors": 2, "frequency_cm-1": 53, "speed_km_per_s": 5.9, "lifetime_ps": 180, "percent_of_heat": 5.3}, {"branch": 1, "at": "q = (0, 1/5, 0)", "equivalent_wavevectors": 2, "frequency_cm-1": 48, "speed_km_per_s": 5.9, "lifetime_ps": 190, "percent_of_heat": 5.2}, {"branch": 2, "at": "q = (0, 1/5, 1/5)", "equivalent_wavevectors": 4, "frequency_cm-1": 68, "speed_km_per_s": 5.9, "lifetime_ps": 110, "percent_of_heat": 5.0}, {"branch": 1, "at": "q = (0, 0, 1/5)", "equivalent_wavevectors": 2, "frequency_cm-1": 47, "speed_km_per_s": 5.9, "lifetime_ps": 180, "percent_of_heat": 4.8}, {"branch": 2, "at": "q = (0, 0, 1/5)", "equivalent_wavevectors": 2, "frequency_cm-1": 48, "speed_km_per_s": 5.9, "lifetime_ps": 170, "percent_of_heat": 4.5}, {"branch": 2, "at": "q = (1/9, 0, 1/5)", "equivalent_wavevectors": 4, "frequency_cm-1": 71, "speed_km_per_s": 5.9, "lifetime_ps": 92, "percent_of_heat": 4.5}, {"branch": 1, "at": "q = (1/9, 0, 0)", "equivalent_wavevectors": 2, "frequency_cm-1": 53, "speed_km_per_s": 5.9, "lifetime_ps": 140, "percent_of_heat": 4.4}], "heat_capacity_weighted_anharmonic_linewidth_percent_of_frequency": 0.86, "cubic_forces_at_classical_thermal_displacements_percent_of_harmonic": 13, "four_phonon_percent_of_heat_carrying_phonons_scattering": 4, "tunnelling_percent_of_conductivity": null}, "ground_state": {"method": "r²SCAN+U", "program": "dft", "energy_above_hull_meV_per_atom": 7, "magnetic_order": "antiferromagnetic"}, "notes_on_the_results": {"notes": ["The conductivity would be 5% higher without four-phonon scattering, and unchanged in the relaxation-time approximation.", "Our own correction for the longest sound waves, which phono3py's mesh samples poorly, gives 20% of the conductivity.", "The grains' walls are taken to scatter every phonon. The conductivity in grains includes 1.4 W/(m K) of tunnelling, which was calculated again with the walls' scattering added to the modes' widths. The values by axis within one grain include tunnelling.", "Tunnelling isn't calculated again for the mean values without four-phonon scattering and with one isotope of each element, but is held at 1.4 W/(m K).", "By the fitted force constants, the lowest optical mode at Γ is 176 cm⁻¹, moving the atoms mostly along a, with 53% of its kinetic energy on Mn, 17% on Mg, 16% on O and 14% on Ni; and the lowest mode of the waves that double the cell, at q = (0, 0, 1/2), is 110 cm⁻¹, moving the atoms mostly along b, with 33% of its kinetic energy on Mg (12% on Mg4 and 11% on Mg7), 28% on O, 20% on Mn and 19% on Ni. A mode can be low because its atoms are heavy, so these shares needn't show which atom is held most loosely.", "A separate calculation of its harmonic spectrum, by frozen waves, found no imaginary mode at its own wavevectors.", "The remaining notes are on the crystal's structure and ground state.", "The lowest calculated mixture of competing phases rests on the fitted energy of Ni, with which that metal's compounds are usually off by 0.1 eV for each of its atoms, and seldom by over 0.3. Alloys and other metal-rich compounds of Ni are left out in r²SCAN+U, and one of them might lower the mixture."]}, "run_times": {"this_property": ["Drawing of randomly displaced supercells: 5 s on 4 vCPUs (Intel Xeon).", "r²SCAN+U single point, 26 runs (spin-polarised): from 35 s (256 atoms, 1 k-point) to 4.8 min (320 atoms, 4 k-points) on 16 vCPUs, summing to 47 min.", "PBEsol+U single point, 2 runs (64 atoms, spin-polarised): 13 s (3×3×3 k-mesh) and 23 s (96 k-points) on 16 vCPUs.", "PBEsol+U relaxation (64 atoms, 3×3×3 k-mesh, spin-polarised, 5 steps): 28 s on 16 vCPUs (Intel Xeon).", "PBEsol+U single point with band energies, 2 runs (64 atoms, 96 k-points, spin-polarised): 54 s (bands at 19 k-points) and 84 s (bands at 42 k-points) on 16 vCPUs (Intel Xeon).", "PBEsol+U DFPT permittivity and Born charges with their ground state (64 atoms, 36 k-points, further k-points of its own for the field's response, spin-polarised): 3.8 min on 16 vCPUs (Intel Xeon).", "phono3py and FourPhonon, phonon Boltzmann transport with three-phonon scattering and randomly sampled four-phonon processes, after a fit of force constants to given forces (32 atoms, 225 three-phonon q-points): 4.6 min on 16 vCPUs (AMD EPYC).", "Together these used 16 vCPU-hours."]}}